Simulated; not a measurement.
{"material": "amorphous La₀.₉Zr₀.₁O₁.₅₅ on 4H-SiC", "family": "amorphous insulators on GaN and silicon carbide", "design": {"channel": "4H-SiC", "host": "La", "guest": "Zr", "share": 0.1, "nitrogen": 0}, "what": "one periodic stack of amorphous La₀.₉Zr₀.₁O₁.₅₅ and 4H-SiC(0001), with two interfaces", "formula": "La30Zr3C120H24O63Si120", "method": "Quenched from the melt with the learned potential PET-MAD, and partly relaxed in r²SCAN with the channel's inner planes held. The barriers use this stack's line-up, HSE06 edges for the channel, and dielectric-dependent PBE0 edges for the vibrating glass. The channel is two mirrored halves, whose backs are capped with hydrogen and face each other across a gap.", "check_against_measurements": {"summary": "Barriers for holes were compared with 18 photoemission values from three groups, mostly of simple oxides on GaN. A change of insulator within one group's values was 0.63 eV off, against 1.03 eV for predicting no change, but among the metal oxides alone it was hardly better than predicting no change. Barriers for electrons failed the same check (1.6 eV off, no better than no change), and oxynitrides, the interface's own dipole and the other properties are unchecked.", "properties": {"barrier for holes": {"bar": "missed, with an error in a change of 0.63 eV, where 0.5 was allowed and predicting no change gives 1.03", "least_change_taken_as_resolved": "0.65 eV"}}, "failed": {"barrier for electrons": "an error in a change of 1.63 eV, against a bar of 0.50 and 1.60 for predicting no change"}}, "known_limit": "Against 12 measured cases on GaN and SiC, ten of this method's conduction edges were within about 0.8 eV, as often high as low. MgO's was about 3 eV too low, and that of an oxide of Al and Ti 1.5 eV too high. So a change in the barrier for electrons between insulators was no better than predicting none.", "caveats": ["By our own rule, a cell is partly crystallised if its cations' strongest Bragg peak is over half a perfect crystal's. Glassy ones have 0.15 to 0.4 of it, and some lie between.", "The hybrid's gaps of these glasses can miss those of real films by about 2 eV either way. Silica's is 9.9 eV against a measured 8.9 (Afanas'ev and Stesmans, 2000), and MgO's barriers on GaN are 2.3 eV for holes and 0.1 for electrons, against a measured 1.2 and 2.8 (Supardan and colleagues, 2019)."], "quench_ps": 13.8, "partly_crystallised": false, "strongest_bragg_peak_of_the_cations": 0.449, "barriers_ev": {"electrons": -0.016, "holes": 1.995}, "r2scan_gap_at_one_k_point_ev": 1.372, "largest_force_left_ev_angstrom": 0.293, "structure_from_learned_potential": {"lattice_angstrom": [[9.228, 5.328, 0.0], [-9.228, 5.328, 0.0], [0.0, 0.0, 46.182]], "sites_fractional": [["Si", 0.9969, 0.4949, 0.5928], ["Si", 0.1645, 0.8302, 0.5851], ["Si", 0.0002, 0.0013, 0.5963], ["Si", 0.166, 0.3349, 0.5953], ["Si", 0.3396, 0.6681, 0.5924], ["Si", 0.328, 0.1622, 0.5939], ["Si", 0.4993, 0.4995, 0.5931], ["Si", 0.6688, 0.8348, 0.592], ["Si", 0.4968, 0.995, 0.5922], ["Si", 0.6606, 0.3265, 0.5953], ["Si", 0.8287, 0.6616, 0.5958], ["Si", 0.8265, 0.1631, 0.5947], ["C", 0.1665, 0.6635, 0.5796], ["C", 0.3308, 0.998, 0.5788], ["C", 0.1643, 0.1666, 0.5809], ["C", 0.3319, 0.498, 0.5796], ["C", 0.5011, 0.833, 0.5783], ["C", 0.4968, 0.3294, 0.5806], ["C", 0.6673, 0.6652, 0.5796], ["C", 0.8366, 0.0022, 0.5802], ["C", 0.6628, 0.164, 0.5798], ["C", 0.8294, 0.496, 0.581], ["C", 0.9966, 0.8314, 0.5813], ["C", 0.9972, 0.3291, 0.5804], ["Si", 0.1666, 0.6654, 0.538], ["Si", 0.3336, 0.0006, 0.5378], ["Si", 0.1658, 0.1673, 0.5396], ["Si", 0.3331, 0.4992, 0.539], ["Si", 0.5007, 0.8333, 0.5383], ["Si", 0.4995, 0.3328, 0.5394], ["Si", 0.6667, 0.6659, 0.5391], ["Si", 0.8346, 0.0014, 0.5393], ["Si", 0.6667, 0.1667, 0.5391], ["Si", 0.8315, 0.4986, 0.5396], ["Si", 0.9982, 0.8332, 0.5388], ["Si", 0.9991, 0.3317, 0.5393], ["C", 0.1667, 0.5, 0.5254], ["C", 0.3333, 0.8333, 0.5254], ["C", 0.1667, 1.0, 0.5254], ["C", 0.3333, 0.3333, 0.5254], ["C", 0.5, 0.6667, 0.5254], ["C", 0.5, 0.1667, 0.5254], ["C", 0.6667, 0.5, 0.5254], ["C", 0.8333, 0.8333, 0.5254], ["C", 0.6667, 1.0, 0.5254], ["C", 0.8333, 0.3333, 0.5254], ["C", 0.0, 0.6667, 0.5254], ["C", 0.0, 0.1667, 0.5254], ["Si", 0.1667, 0.5, 0.4844], ["Si", 0.3333, 0.8333, 0.4844], ["Si", 0.1667, 1.0, 0.4844], ["Si", 0.3333, 0.3333, 0.4844], ["Si", 0.5, 0.6667, 0.4844], ["Si", 0.5, 0.1667, 0.4844], ["Si", 0.6667, 0.5, 0.4844], ["Si", 0.8333, 0.8333, 0.4844], ["Si", 0.6667, 1.0, 0.4844], ["Si", 0.8333, 0.3333, 0.4844], ["Si", 0.0, 0.6667, 0.4844], ["Si", 0.0, 0.1667, 0.4844], ["C", 0.1667, 0.6667, 0.4707], ["C", 0.3333, 0.0, 0.4707], ["C", 0.1667, 0.1667, 0.4707], ["C", 0.3333, 0.5, 0.4707], ["C", 0.5, 0.8333, 0.4707], ["C", 0.5, 0.3333, 0.4707], ["C", 0.6667, 0.6667, 0.4707], ["C", 0.8333, 0.0, 0.4707], ["C", 0.6667, 0.1667, 0.4707], ["C", 0.8333, 0.5, 0.4707], ["C", 0.0, 0.8333, 0.4707], ["C", 0.0, 0.3333, 0.4707], ["Si", 0.1667, 0.6667, 0.4298], ["Si", 0.3333, 0.0, 0.4298], ["Si", 0.1667, 0.1667, 0.4298], ["Si", 0.3333, 0.5, 0.4298], ["Si", 0.5, 0.8333, 0.4298], ["Si", 0.5, 0.3333, 0.4298], ["Si", 0.6667, 0.6667, 0.4298], ["Si", 0.8333, 0.0, 0.4298], ["Si", 0.6667, 0.1667, 0.4298], ["Si", 0.8333, 0.5, 0.4298], ["Si", 0.0, 0.8333, 0.4298], ["Si", 0.0, 0.3333, 0.4298], ["C", 1.0, 0.5, 0.4163], ["C", 0.1667, 0.8333, 0.4163], ["C", 0.0, 0.0, 0.4163], ["C", 0.1667, 0.3333, 0.4163], ["C", 0.3333, 0.6667, 0.4163], ["C", 0.3333, 0.1667, 0.4163], ["C", 0.5, 0.5, 0.4163], ["C", 0.6667, 0.8333, 0.4163], ["C", 0.5, 1.0, 0.4163], ["C", 0.6667, 0.3333, 0.4163], ["C", 0.8333, 0.6667, 0.4163], ["C", 0.8333, 0.1667, 0.4163], ["Si", 1.0, 0.5, 0.3753], ["Si", 0.1667, 0.8333, 0.3753], ["Si", 0.0, 0.0, 0.3753], ["Si", 0.1667, 0.3333, 0.3753], ["Si", 0.3333, 0.6667, 0.3753], ["Si", 0.3333, 0.1667, 0.3753], ["Si", 0.5, 0.5, 0.3753], ["Si", 0.6667, 0.8333, 0.3753], ["Si", 0.5, 1.0, 0.3753], ["Si", 0.6667, 0.3333, 0.3753], ["Si", 0.8333, 0.6667, 0.3753], ["Si", 0.8333, 0.1667, 0.3753], ["C", 0.1667, 0.6667, 0.3617], ["C", 0.3333, 0.0, 0.3617], ["C", 0.1667, 0.1667, 0.3617], ["C", 0.3333, 0.5, 0.3617], ["C", 0.5, 0.8333, 0.3617], ["C", 0.5, 0.3333, 0.3617], ["C", 0.6667, 0.6667, 0.3617], ["C", 0.8333, 0.0, 0.3617], ["C", 0.6667, 0.1667, 0.3617], ["C", 0.8333, 0.5, 0.3617], ["C", 0.0, 0.8333, 0.3617], ["C", 0.0, 0.3333, 0.3617], ["H", 0.1667, 0.6667, 0.3385], ["H", 0.3333, 0.0, 0.3385], ["H", 0.1667, 0.1667, 0.3385], ["H", 0.3333, 0.5, 0.3385], ["H", 0.5, 0.8333, 0.3385], ["H", 0.5, 0.3333, 0.3385], ["H", 0.6667, 0.6667, 0.3385], ["H", 0.8333, 0.0, 0.3385], ["H", 0.6667, 0.1667, 0.3385], ["H", 0.8333, 0.5, 0.3385], ["H", 0.0, 0.8333, 0.3385], ["H", 0.0, 0.3333, 0.3385], ["Si", 0.9973, 0.5019, 0.9983], ["Si", 0.1597, 0.835, 0.9994], ["Si", 0.9975, 0.005, 0.0003], ["Si", 0.1684, 0.3355, 0.9997], ["Si", 0.3328, 0.6644, 0.9989], ["Si", 0.3255, 0.1661, 0.0018], ["Si", 0.5005, 0.494, 0.001], ["Si", 0.6649, 0.8346, 0.9988], ["Si", 0.4904, 0.9971, 0.999], ["Si", 0.6592, 0.3264, 0.9986], ["Si", 0.8305, 0.668, 0.9985], ["Si", 0.8366, 0.1725, 0.0008], ["C", 0.1653, 0.6677, 0.0119], ["C", 0.3278, 0.9986, 0.0136], ["C", 0.1622, 0.1686, 0.0148], ["C", 0.3351, 0.5006, 0.0133], ["C", 0.4971, 0.8331, 0.0124], ["C", 0.4978, 0.3287, 0.0145], ["C", 0.665, 0.6675, 0.0128], ["C", 0.8294, 0.0011, 0.0134], ["C", 0.6625, 0.1631, 0.0126], ["C", 0.8284, 0.4981, 0.0117], ["C", 0.9949, 0.8341, 0.0133], ["C", 0.0021, 0.3388, 0.0135], ["Si", 0.1664, 0.6666, 0.0538], ["Si", 0.3324, 0.9994, 0.0545], ["Si", 0.1656, 0.1671, 0.055], ["Si", 0.3336, 0.5002, 0.0544], ["Si", 0.4997, 0.8334, 0.054], ["Si", 0.5001, 0.3326, 0.0549], ["Si", 0.6668, 0.6672, 0.0542], ["Si", 0.8324, 1.0, 0.0544], ["Si", 0.6656, 0.166, 0.0541], ["Si", 0.8324, 0.4996, 0.0537], ["Si", 0.999, 0.8333, 0.0543], ["Si", 0.0007, 0.3348, 0.0544], ["C", 0.1667, 0.5, 0.068], ["C", 0.3333, 0.8333, 0.068], ["C", 0.1667, 1.0, 0.068], ["C", 0.3333, 0.3333, 0.068], ["C", 0.5, 0.6667, 0.068], ["C", 0.5, 0.1667, 0.068], ["C", 0.6667, 0.5, 0.068], ["C", 0.8333, 0.8333, 0.068], ["C", 0.6667, 1.0, 0.068], ["C", 0.8333, 0.3333, 0.068], ["C", 0.0, 0.6667, 0.068], ["C", 0.0, 0.1667, 0.068], ["Si", 0.1667, 0.5, 0.109], ["Si", 0.3333, 0.8333, 0.109], ["Si", 0.1667, 1.0, 0.109], ["Si", 0.3333, 0.3333, 0.109], ["Si", 0.5, 0.6667, 0.109], ["Si", 0.5, 0.1667, 0.109], ["Si", 0.6667, 0.5, 0.109], ["Si", 0.8333, 0.8333, 0.109], ["Si", 0.6667, 1.0, 0.109], ["Si", 0.8333, 0.3333, 0.109], ["Si", 0.0, 0.6667, 0.109], ["Si", 0.0, 0.1667, 0.109], ["C", 0.1667, 0.6667, 0.1227], ["C", 0.3333, 0.0, 0.1227], ["C", 0.1667, 0.1667, 0.1227], ["C", 0.3333, 0.5, 0.1227], ["C", 0.5, 0.8333, 0.1227], ["C", 0.5, 0.3333, 0.1227], ["C", 0.6667, 0.6667, 0.1227], ["C", 0.8333, 0.0, 0.1227], ["C", 0.6667, 0.1667, 0.1227], ["C", 0.8333, 0.5, 0.1227], ["C", 0.0, 0.8333, 0.1227], ["C", 0.0, 0.3333, 0.1227], ["Si", 0.1667, 0.6667, 0.1636], ["Si", 0.3333, 0.0, 0.1636], ["Si", 0.1667, 0.1667, 0.1636], ["Si", 0.3333, 0.5, 0.1636], ["Si", 0.5, 0.8333, 0.1636], ["Si", 0.5, 0.3333, 0.1636], ["Si", 0.6667, 0.6667, 0.1636], ["Si", 0.8333, 0.0, 0.1636], ["Si", 0.6667, 0.1667, 0.1636], ["Si", 0.8333, 0.5, 0.1636], ["Si", 0.0, 0.8333, 0.1636], ["Si", 0.0, 0.3333, 0.1636], ["C", 1.0, 0.5, 0.1771], ["C", 0.1667, 0.8333, 0.1771], ["C", 0.0, 0.0, 0.1771], ["C", 0.1667, 0.3333, 0.1771], ["C", 0.3333, 0.6667, 0.1771], ["C", 0.3333, 0.1667, 0.1771], ["C", 0.5, 0.5, 0.1771], ["C", 0.6667, 0.8333, 0.1771], ["C", 0.5, 1.0, 0.1771], ["C", 0.6667, 0.3333, 0.1771], ["C", 0.8333, 0.6667, 0.1771], ["C", 0.8333, 0.1667, 0.1771], ["Si", 1.0, 0.5, 0.2181], ["Si", 0.1667, 0.8333, 0.2181], ["Si", 0.0, 0.0, 0.2181], ["Si", 0.1667, 0.3333, 0.2181], ["Si", 0.3333, 0.6667, 0.2181], ["Si", 0.3333, 0.1667, 0.2181], ["Si", 0.5, 0.5, 0.2181], ["Si", 0.6667, 0.8333, 0.2181], ["Si", 0.5, 1.0, 0.2181], ["Si", 0.6667, 0.3333, 0.2181], ["Si", 0.8333, 0.6667, 0.2181], ["Si", 0.8333, 0.1667, 0.2181], ["C", 0.1667, 0.6667, 0.2317], ["C", 0.3333, 0.0, 0.2317], ["C", 0.1667, 0.1667, 0.2317], ["C", 0.3333, 0.5, 0.2317], ["C", 0.5, 0.8333, 0.2317], ["C", 0.5, 0.3333, 0.2317], ["C", 0.6667, 0.6667, 0.2317], ["C", 0.8333, 0.0, 0.2317], ["C", 0.6667, 0.1667, 0.2317], ["C", 0.8333, 0.5, 0.2317], ["C", 0.0, 0.8333, 0.2317], ["C", 0.0, 0.3333, 0.2317], ["H", 0.1667, 0.6667, 0.2549], ["H", 0.3333, 0.0, 0.2549], ["H", 0.1667, 0.1667, 0.2549], ["H", 0.3333, 0.5, 0.2549], ["H", 0.5, 0.8333, 0.2549], ["H", 0.5, 0.3333, 0.2549], ["H", 0.6667, 0.6667, 0.2549], ["H", 0.8333, 0.0, 0.2549], ["H", 0.6667, 0.1667, 0.2549], ["H", 0.8333, 0.5, 0.2549], ["H", 0.0, 0.8333, 0.2549], ["H", 0.0, 0.3333, 0.2549], ["La", 0.6819, 0.0416, 0.9347], ["O", 0.0496, 0.7447, 0.8166], ["O", 0.127, 0.5748, 0.8992], ["O", 0.6541, 0.7141, 0.833], ["La", 0.4102, 0.3192, 0.6634], ["O", 0.8552, 0.0184, 0.9044], ["La", 0.4082, 0.1514, 0.9299], ["O", 0.7746, 0.4281, 0.7447], ["O", 0.6449, 0.3085, 0.9626], ["La", 0.8175, 0.4625, 0.8006], ["O", 0.6095, 0.2374, 0.7996], ["O", 0.4405, 0.1053, 0.6814], ["O", 0.5004, 0.5022, 0.6283], ["O", 0.1887, 0.1584, 0.6874], ["O", 0.9951, 0.5061, 0.9619], ["O", 0.7179, 0.4276, 0.8477], ["La", 0.8989, 0.8555, 0.8086], ["La", 0.6856, 0.9272, 0.7296], ["O", 0.0518, 0.4033, 0.6861], ["La", 0.3143, 0.5773, 0.7281], ["O", 0.7198, 0.6917, 0.904], ["O", 0.3991, 0.4083, 0.8081], ["O", 0.9582, 0.3344, 0.7898], ["O", 0.1074, 0.134, 0.7954], ["La", 0.9355, 0.3382, 0.735], ["O", 0.3584, 0.5594, 0.6801], ["O", 0.269, 0.5819, 0.8032], ["O", 0.1389, 0.3598, 0.8439], ["La", 0.7702, 0.4801, 0.9286], ["La", 0.6514, 0.8313, 0.8735], ["Zr", 0.6074, 0.0952, 0.6606], ["O", 0.6457, 0.4961, 0.688], ["O", 0.51, 0.4763, 0.9659], ["O", 0.4953, 0.9508, 0.8963], ["O", 0.7414, 0.2584, 0.6884], ["O", 0.9212, 0.1174, 0.7173], ["La", 0.6206, 0.0271, 0.7961], ["La", 0.1586, 0.9318, 0.6676], ["O", 0.4809, 0.9881, 0.6268], ["La", 0.3669, 0.1776, 0.8012], ["O", 0.0086, 0.496, 0.6278], ["La", 0.84, 0.4878, 0.6635], ["La", 0.5345, 0.6472, 0.7874], ["O", 0.1663, 0.3464, 0.631], ["O", 0.4502, 0.8042, 0.7618], ["O", 0.5507, 0.3619, 0.9038], ["La", 0.1117, 0.0937, 0.7361], ["O", 0.6746, 0.1191, 0.748], ["La", 0.2385, 0.5898, 0.8559], ["La", 0.9652, 0.1474, 0.8629], ["O", 0.1875, 0.354, 0.7519], ["La", 0.9778, 0.1666, 0.666], ["O", 0.6733, 0.843, 0.6263], ["La", 0.2049, 0.9328, 0.857], ["La", 0.5247, 0.4572, 0.8589], ["La", 0.5121, 0.6201, 0.9346], ["Zr", 0.1528, 0.3501, 0.7965], ["La", 0.0337, 0.3591, 0.9325], ["O", 0.473, 0.9916, 0.9628], ["O", 0.3106, 0.1682, 0.967], ["O", 0.7631, 0.6362, 0.7815], ["O", 0.6629, 0.8353, 0.9625], ["O", 0.8534, 0.1929, 0.9654], ["O", 0.9892, 0.8597, 0.7096], ["O", 0.4294, 0.6067, 0.8809], ["O", 0.8289, 0.6701, 0.9626], ["O", 0.6234, 0.9366, 0.6809], ["La", 0.9526, 0.8771, 0.9292], ["O", 0.8082, 0.159, 0.6302], ["O", 0.3319, 0.1059, 0.7523], ["O", 0.9938, 0.017, 0.9654], ["O", 0.6537, 0.3151, 0.631], ["O", 0.1901, 0.9364, 0.9061], ["O", 0.3456, 0.6714, 0.6271], ["O", 0.3885, 0.1767, 0.8547], ["O", 0.7924, 0.2716, 0.9052], ["La", 0.2254, 0.7606, 0.7811], ["O", 0.3745, 0.9424, 0.817], ["O", 0.0078, 0.9998, 0.6316], ["O", 0.1767, 0.346, 0.9644], ["O", 0.7354, 0.0589, 0.8443], ["O", 0.0018, 0.9622, 0.8538], ["O", 0.1207, 0.596, 0.7437], ["O", 0.1481, 0.8392, 0.9639], ["O", 0.1366, 0.7033, 0.669], ["La", 0.2581, 0.7767, 0.931], ["O", 0.3169, 0.1425, 0.6287], ["Zr", 0.188, 0.5542, 0.6568], ["La", 0.7893, 0.6415, 0.7306], ["La", 0.6236, 0.1931, 0.8657], ["O", 0.8299, 0.6591, 0.6309], ["O", 0.3406, 0.6628, 0.9628], ["La", 0.5587, 0.2238, 0.7271], ["La", 0.5983, 0.6989, 0.6625], ["O", 0.5779, 0.6597, 0.7337], ["O", 0.7497, 0.9048, 0.7791]]}, "structure_after_r2scan": {"lattice_angstrom": [[9.228, 5.328, 0.0], [-9.228, 5.328, 0.0], [0.0, 0.0, 46.182]], "sites_fractional": [["Si", 0.0029, 0.4972, 0.5928], ["Si", 0.1666, 0.831, 0.5852], ["Si", 0.0022, 0.0021, 0.5966], ["Si", 0.1699, 0.3371, 0.5952], ["Si", 0.3414, 0.6703, 0.5916], ["Si", 0.33, 0.1622, 0.594], ["Si", 0.5015, 0.5011, 0.5934], ["Si", 0.6687, 0.8363, 0.5921], ["Si", 0.4989, 0.9957, 0.5926], ["Si", 0.6644, 0.328, 0.5953], ["Si", 0.8311, 0.6625, 0.5963], ["Si", 0.8315, 0.1644, 0.5946], ["C", 0.1686, 0.6652, 0.5789], ["C", 0.3332, 0.9986, 0.5789], ["C", 0.1667, 0.1675, 0.5812], ["C", 0.3347, 0.4998, 0.5796], ["C", 0.5028, 0.8349, 0.578], ["C", 0.4993, 0.3307, 0.5809], ["C", 0.6693, 0.667, 0.5801], ["C", 0.8379, 0.0019, 0.5803], ["C", 0.6658, 0.1648, 0.5802], ["C", 0.8333, 0.4976, 0.5815], ["C", 0.9984, 0.8319, 0.5818], ["C", 0.0004, 0.3305, 0.5803], ["Si", 0.167, 0.6659, 0.5377], ["Si", 0.3339, 0.0004, 0.5378], ["Si", 0.1662, 0.1675, 0.5398], ["Si", 0.3337, 0.4994, 0.539], ["Si", 0.5011, 0.8337, 0.5382], ["Si", 0.4998, 0.3329, 0.5396], ["Si", 0.6671, 0.6662, 0.5393], ["Si", 0.835, 0.0014, 0.5395], ["Si", 0.6671, 0.1664, 0.5393], ["Si", 0.8322, 0.4987, 0.5398], ["Si", 0.9986, 0.8332, 0.5388], ["Si", 0.9995, 0.3317, 0.5394], ["C", 0.1667, 0.5, 0.5254], ["C", 0.3333, 0.8333, 0.5254], ["C", 0.1667, 1.0, 0.5254], ["C", 0.3333, 0.3333, 0.5254], ["C", 0.5, 0.6667, 0.5254], ["C", 0.5, 0.1667, 0.5254], ["C", 0.6667, 0.5, 0.5254], ["C", 0.8333, 0.8333, 0.5254], ["C", 0.6667, 1.0, 0.5254], ["C", 0.8333, 0.3333, 0.5254], ["C", 0.0, 0.6667, 0.5254], ["C", 0.0, 0.1667, 0.5254], ["Si", 0.1667, 0.5, 0.4844], ["Si", 0.3333, 0.8333, 0.4844], ["Si", 0.1667, 1.0, 0.4844], ["Si", 0.3333, 0.3333, 0.4844], ["Si", 0.5, 0.6667, 0.4844], ["Si", 0.5, 0.1667, 0.4844], ["Si", 0.6667, 0.5, 0.4844], ["Si", 0.8333, 0.8333, 0.4844], ["Si", 0.6667, 1.0, 0.4844], ["Si", 0.8333, 0.3333, 0.4844], ["Si", 0.0, 0.6667, 0.4844], ["Si", 0.0, 0.1667, 0.4844], ["C", 0.1667, 0.6667, 0.4707], ["C", 0.3333, 0.0, 0.4707], ["C", 0.1667, 0.1667, 0.4707], ["C", 0.3333, 0.5, 0.4707], ["C", 0.5, 0.8333, 0.4707], ["C", 0.5, 0.3333, 0.4707], ["C", 0.6667, 0.6667, 0.4707], ["C", 0.8333, 0.0, 0.4707], ["C", 0.6667, 0.1667, 0.4707], ["C", 0.8333, 0.5, 0.4707], ["C", 0.0, 0.8333, 0.4707], ["C", 0.0, 0.3333, 0.4707], ["Si", 0.1667, 0.6667, 0.4298], ["Si", 0.3333, 0.0, 0.4298], ["Si", 0.1667, 0.1667, 0.4298], ["Si", 0.3333, 0.5, 0.4298], ["Si", 0.5, 0.8333, 0.4298], ["Si", 0.5, 0.3333, 0.4298], ["Si", 0.6667, 0.6667, 0.4298], ["Si", 0.8333, 0.0, 0.4298], ["Si", 0.6667, 0.1667, 0.4298], ["Si", 0.8333, 0.5, 0.4298], ["Si", 0.0, 0.8333, 0.4298], ["Si", 0.0, 0.3333, 0.4298], ["C", 1.0, 0.5, 0.4163], ["C", 0.1667, 0.8333, 0.4163], ["C", 0.0, 0.0, 0.4163], ["C", 0.1667, 0.3333, 0.4163], ["C", 0.3333, 0.6667, 0.4163], ["C", 0.3333, 0.1667, 0.4163], ["C", 0.5, 0.5, 0.4163], ["C", 0.6667, 0.8333, 0.4163], ["C", 0.5, 1.0, 0.4163], ["C", 0.6667, 0.3333, 0.4163], ["C", 0.8333, 0.6667, 0.4163], ["C", 0.8333, 0.1667, 0.4163], ["Si", 1.0, 0.5, 0.3753], ["Si", 0.1667, 0.8333, 0.3753], ["Si", 0.0, 0.0, 0.3753], ["Si", 0.1667, 0.3333, 0.3753], ["Si", 0.3333, 0.6667, 0.3753], ["Si", 0.3333, 0.1667, 0.3753], ["Si", 0.5, 0.5, 0.3753], ["Si", 0.6667, 0.8333, 0.3753], ["Si", 0.5, 1.0, 0.3753], ["Si", 0.6667, 0.3333, 0.3753], ["Si", 0.8333, 0.6667, 0.3753], ["Si", 0.8333, 0.1667, 0.3753], ["C", 0.1667, 0.6667, 0.3617], ["C", 0.3333, 0.0, 0.3617], ["C", 0.1667, 0.1667, 0.3617], ["C", 0.3333, 0.5, 0.3617], ["C", 0.5, 0.8333, 0.3617], ["C", 0.5, 0.3333, 0.3617], ["C", 0.6667, 0.6667, 0.3617], ["C", 0.8333, 0.0, 0.3617], ["C", 0.6667, 0.1667, 0.3617], ["C", 0.8333, 0.5, 0.3617], ["C", 0.0, 0.8333, 0.3617], ["C", 0.0, 0.3333, 0.3617], ["H", 0.1667, 0.6667, 0.3385], ["H", 0.3333, 0.0, 0.3385], ["H", 0.1667, 0.1667, 0.3385], ["H", 0.3333, 0.5, 0.3385], ["H", 0.5, 0.8333, 0.3385], ["H", 0.5, 0.3333, 0.3385], ["H", 0.6667, 0.6667, 0.3385], ["H", 0.8333, 0.0, 0.3385], ["H", 0.6667, 0.1667, 0.3385], ["H", 0.8333, 0.5, 0.3385], ["H", 0.0, 0.8333, 0.3385], ["H", 0.0, 0.3333, 0.3385], ["Si", 0.0002, 0.5017, 0.9989], ["Si", 0.1621, 0.8328, 0.9992], ["Si", 0.9969, 0.0041, 0.0012], ["Si", 0.169, 0.3341, 0.0009], ["Si", 0.3365, 0.6642, 0.9994], ["Si", 0.3259, 0.1629, 0.0009], ["Si", 0.4961, 0.4919, 0.0009], ["Si", 0.666, 0.8355, 1.0], ["Si", 0.4982, 0.001, 0.999], ["Si", 0.6656, 0.3335, 0.9996], ["Si", 0.8308, 0.6684, 0.9988], ["Si", 0.8382, 0.1733, 0.0014], ["C", 0.1678, 0.6674, 0.0121], ["C", 0.3308, 0.9977, 0.0131], ["C", 0.1643, 0.167, 0.0148], ["C", 0.3343, 0.4997, 0.0142], ["C", 0.499, 0.8347, 0.0129], ["C", 0.4978, 0.328, 0.0141], ["C", 0.6639, 0.6659, 0.0128], ["C", 0.8304, 0.0018, 0.0143], ["C", 0.666, 0.1671, 0.0129], ["C", 0.833, 0.5017, 0.0125], ["C", 0.9973, 0.8342, 0.0131], ["C", 0.0033, 0.3384, 0.0141], ["Si", 0.167, 0.6666, 0.0538], ["Si", 0.3329, 0.9992, 0.0542], ["Si", 0.1663, 0.1668, 0.055], ["Si", 0.3335, 0.5001, 0.0547], ["Si", 0.4997, 0.8337, 0.0541], ["Si", 0.4996, 0.332, 0.0546], ["Si", 0.6663, 0.6666, 0.0541], ["Si", 0.8325, 0.0001, 0.0547], ["Si", 0.666, 0.1664, 0.0542], ["Si", 0.8333, 0.5003, 0.0539], ["Si", 0.9995, 0.8332, 0.0541], ["Si", 0.0009, 0.3347, 0.0546], ["C", 0.1667, 0.5, 0.068], ["C", 0.3333, 0.8333, 0.068], ["C", 0.1667, 1.0, 0.068], ["C", 0.3333, 0.3333, 0.068], ["C", 0.5, 0.6667, 0.068], ["C", 0.5, 0.1667, 0.068], ["C", 0.6667, 0.5, 0.068], ["C", 0.8333, 0.8333, 0.068], ["C", 0.6667, 1.0, 0.068], ["C", 0.8333, 0.3333, 0.068], ["C", 0.0, 0.6667, 0.068], ["C", 0.0, 0.1667, 0.068], ["Si", 0.1667, 0.5, 0.109], ["Si", 0.3333, 0.8333, 0.109], ["Si", 0.1667, 1.0, 0.109], ["Si", 0.3333, 0.3333, 0.109], ["Si", 0.5, 0.6667, 0.109], ["Si", 0.5, 0.1667, 0.109], ["Si", 0.6667, 0.5, 0.109], ["Si", 0.8333, 0.8333, 0.109], ["Si", 0.6667, 1.0, 0.109], ["Si", 0.8333, 0.3333, 0.109], ["Si", 0.0, 0.6667, 0.109], ["Si", 0.0, 0.1667, 0.109], ["C", 0.1667, 0.6667, 0.1227], ["C", 0.3333, 0.0, 0.1227], ["C", 0.1667, 0.1667, 0.1227], ["C", 0.3333, 0.5, 0.1227], ["C", 0.5, 0.8333, 0.1227], ["C", 0.5, 0.3333, 0.1227], ["C", 0.6667, 0.6667, 0.1227], ["C", 0.8333, 0.0, 0.1227], ["C", 0.6667, 0.1667, 0.1227], ["C", 0.8333, 0.5, 0.1227], ["C", 0.0, 0.8333, 0.1227], ["C", 0.0, 0.3333, 0.1227], ["Si", 0.1667, 0.6667, 0.1636], ["Si", 0.3333, 0.0, 0.1636], ["Si", 0.1667, 0.1667, 0.1636], ["Si", 0.3333, 0.5, 0.1636], ["Si", 0.5, 0.8333, 0.1636], ["Si", 0.5, 0.3333, 0.1636], ["Si", 0.6667, 0.6667, 0.1636], ["Si", 0.8333, 0.0, 0.1636], ["Si", 0.6667, 0.1667, 0.1636], ["Si", 0.8333, 0.5, 0.1636], ["Si", 0.0, 0.8333, 0.1636], ["Si", 0.0, 0.3333, 0.1636], ["C", 1.0, 0.5, 0.1771], ["C", 0.1667, 0.8333, 0.1771], ["C", 0.0, 0.0, 0.1771], ["C", 0.1667, 0.3333, 0.1771], ["C", 0.3333, 0.6667, 0.1771], ["C", 0.3333, 0.1667, 0.1771], ["C", 0.5, 0.5, 0.1771], ["C", 0.6667, 0.8333, 0.1771], ["C", 0.5, 1.0, 0.1771], ["C", 0.6667, 0.3333, 0.1771], ["C", 0.8333, 0.6667, 0.1771], ["C", 0.8333, 0.1667, 0.1771], ["Si", 1.0, 0.5, 0.2181], ["Si", 0.1667, 0.8333, 0.2181], ["Si", 0.0, 0.0, 0.2181], ["Si", 0.1667, 0.3333, 0.2181], ["Si", 0.3333, 0.6667, 0.2181], ["Si", 0.3333, 0.1667, 0.2181], ["Si", 0.5, 0.5, 0.2181], ["Si", 0.6667, 0.8333, 0.2181], ["Si", 0.5, 1.0, 0.2181], ["Si", 0.6667, 0.3333, 0.2181], ["Si", 0.8333, 0.6667, 0.2181], ["Si", 0.8333, 0.1667, 0.2181], ["C", 0.1667, 0.6667, 0.2317], ["C", 0.3333, 0.0, 0.2317], ["C", 0.1667, 0.1667, 0.2317], ["C", 0.3333, 0.5, 0.2317], ["C", 0.5, 0.8333, 0.2317], ["C", 0.5, 0.3333, 0.2317], ["C", 0.6667, 0.6667, 0.2317], ["C", 0.8333, 0.0, 0.2317], ["C", 0.6667, 0.1667, 0.2317], ["C", 0.8333, 0.5, 0.2317], ["C", 0.0, 0.8333, 0.2317], ["C", 0.0, 0.3333, 0.2317], ["H", 0.1667, 0.6667, 0.2549], ["H", 0.3333, 0.0, 0.2549], ["H", 0.1667, 0.1667, 0.2549], ["H", 0.3333, 0.5, 0.2549], ["H", 0.5, 0.8333, 0.2549], ["H", 0.5, 0.3333, 0.2549], ["H", 0.6667, 0.6667, 0.2549], ["H", 0.8333, 0.0, 0.2549], ["H", 0.6667, 0.1667, 0.2549], ["H", 0.8333, 0.5, 0.2549], ["H", 0.0, 0.8333, 0.2549], ["H", 0.0, 0.3333, 0.2549], ["La", 0.7128, 0.041, 0.934], ["O", 0.1144, 0.7661, 0.8176], ["O", 0.1739, 0.5897, 0.9002], ["O", 0.7197, 0.7393, 0.8321], ["La", 0.4507, 0.3193, 0.6617], ["O", 0.9434, 0.1003, 0.9043], ["La", 0.4626, 0.2056, 0.9328], ["O", 0.8395, 0.449, 0.7431], ["O", 0.6638, 0.3338, 0.9637], ["La", 0.8858, 0.4919, 0.8047], ["O", 0.6788, 0.2668, 0.8038], ["O", 0.4704, 0.0965, 0.682], ["O", 0.5067, 0.5055, 0.6287], ["O", 0.2333, 0.1733, 0.6873], ["O", 0.999, 0.5029, 0.9627], ["O", 0.7783, 0.4538, 0.8514], ["La", 0.9638, 0.8788, 0.8091], ["La", 0.7453, 0.951, 0.7302], ["O", 0.0774, 0.4087, 0.6866], ["La", 0.3808, 0.6001, 0.728], ["O", 0.7956, 0.7553, 0.9061], ["O", 0.4657, 0.434, 0.8063], ["O", 0.0358, 0.3758, 0.794], ["O", 0.1733, 0.1656, 0.8036], ["La", 0.0, 0.3611, 0.7379], ["O", 0.3946, 0.5817, 0.6798], ["O", 0.3461, 0.6161, 0.8053], ["O", 0.2271, 0.3983, 0.8466], ["La", 0.8207, 0.5067, 0.9292], ["La", 0.7247, 0.8646, 0.873], ["Zr", 0.6329, 0.0786, 0.6594], ["O", 0.6738, 0.4777, 0.6911], ["O", 0.4889, 0.4664, 0.966], ["O", 0.5481, 0.9468, 0.8924], ["O", 0.7692, 0.2472, 0.6857], ["O", 0.9787, 0.1385, 0.7185], ["La", 0.6864, 0.055, 0.7963], ["La", 0.2076, 0.9395, 0.6687], ["O", 0.4852, 0.9898, 0.6274], ["La", 0.4331, 0.2022, 0.8014], ["O", 0.0269, 0.5041, 0.6276], ["La", 0.8611, 0.4781, 0.6625], ["La", 0.6038, 0.675, 0.7873], ["O", 0.1755, 0.3528, 0.631], ["O", 0.5198, 0.8322, 0.7628], ["O", 0.5868, 0.4321, 0.9083], ["La", 0.1752, 0.1195, 0.735], ["O", 0.741, 0.1488, 0.7492], ["La", 0.3065, 0.6284, 0.8593], ["La", 0.0416, 0.1757, 0.8585], ["O", 0.253, 0.3764, 0.7539], ["La", 0.009, 0.1763, 0.6661], ["O", 0.6669, 0.8483, 0.6267], ["La", 0.2635, 0.9594, 0.8584], ["La", 0.5755, 0.4803, 0.8588], ["La", 0.565, 0.6328, 0.9343], ["Zr", 0.2314, 0.3861, 0.799], ["La", 0.0529, 0.3588, 0.9327], ["O", 0.4976, 0.0049, 0.9623], ["O", 0.3069, 0.1497, 0.9658], ["O", 0.8337, 0.6606, 0.7813], ["O", 0.6659, 0.8413, 0.9641], ["O", 0.8565, 0.1959, 0.9662], ["O", 0.0506, 0.882, 0.7131], ["O", 0.4999, 0.6388, 0.8808], ["O", 0.8259, 0.6708, 0.9629], ["O", 0.6656, 0.9356, 0.6819], ["La", 0.0196, 0.9181, 0.9299], ["O", 0.822, 0.1625, 0.6304], ["O", 0.3964, 0.1355, 0.753], ["O", 0.987, 0.0158, 0.9664], ["O", 0.6603, 0.3191, 0.6312], ["O", 0.2564, 0.9709, 0.9068], ["O", 0.3474, 0.6799, 0.6261], ["O", 0.4477, 0.2056, 0.8564], ["O", 0.7796, 0.277, 0.9093], ["La", 0.2936, 0.7842, 0.7826], ["O", 0.4402, 0.9749, 0.8176], ["O", 0.0084, 0.0016, 0.632], ["O", 0.1768, 0.3384, 0.9657], ["O", 0.8029, 0.0905, 0.843], ["O", 0.0465, 0.9655, 0.8565], ["O", 0.1937, 0.6208, 0.7449], ["O", 0.151, 0.8291, 0.9633], ["O", 0.1501, 0.7011, 0.6706], ["La", 0.3008, 0.7961, 0.9331], ["O", 0.3221, 0.1394, 0.6289], ["Zr", 0.2126, 0.5598, 0.6573], ["La", 0.8521, 0.6595, 0.7304], ["La", 0.6749, 0.2057, 0.8644], ["O", 0.8285, 0.6583, 0.6319], ["O", 0.3504, 0.6611, 0.9636], ["La", 0.6173, 0.2439, 0.7248], ["La", 0.641, 0.7049, 0.6611], ["O", 0.6455, 0.6862, 0.733], ["O", 0.8208, 0.9337, 0.7793]]}, "definitions": "The barrier for holes is the channel's valence edge less the insulator's, and that for electrons is the insulator's conduction edge less the channel's. By our own rule, the glass's valence edge passes over one filled level for every 20 anions, which in oxides usually puts it 0.2 to 0.7 eV under the highest, and with nitrogen can put it further. Its conduction edge passes over up to as many empty levels that are spread over fewer than ten atoms.", "run_times": ["r²SCAN and HSE06 on the channel's crystal (8 atoms): 8 s on 16 vCPUs (Intel Xeon).", "melt, quench and vibrations of the glass with PET-MAD, 6 runs (92 atoms): 1,346 to 2,226 s each on 4 vCPUs (AMD EPYC).", "r²SCAN relaxation of the glass in the DFT code, 6 runs (92 atoms): 296 to 988 s each on 16 vCPUs (AMD EPYC, Intel Xeon).", "levels of the glass in the DFT code, once with HSE06 and twice with dielectric-dependent PBE0, 6 runs (92 atoms): 270 to 587 s each on 16 vCPUs (AMD EPYC, Intel Xeon).", "melt and quench of the insulator on the channel with PET-MAD, 10 runs (264 atoms): 1,138 to 2,673 s each on 16 vCPUs (AMD EPYC).", "r²SCAN relaxation of the stack in the DFT code, 10 runs (360 atoms): 321 to 1,353 s each on 16 vCPUs (Intel Xeon)."]}